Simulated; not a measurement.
{"formula": "Mg4PdSb", "space_group": "C2/c", "property": "relaxed structure and formation energy", "method": {"name": "r²SCAN", "program": "dft", "known_error": "On alloys and other crystals with few anions or none in our tests, it missed measured formation enthalpies by 0.05 eV per atom and volumes by 1.5% on average. Its competing phases and elements may have used any of our builds. Put on one zero, their energies agreed within 0.13 meV per atom in nine of ten, but about one magnetic run in fifty ended in another state."}, "notes": ["DFT took every step of the relaxation. No distortion of lower symmetry was looked for, except any that an order of spins or orbitals brings, so the crystal may be unstable against one.", "The values with spin–orbit coupling rest on a further run, with no atom moved. All the others leave it out.", "The hull is built from a list of measured and predicted phases of these elements, in the same method. Most of those were relaxed by a learned potential and then loosely by DFT, which in a few left the potential's cell as it was.", "In our tests the cohesive energies of 22 transition metals missed by 0.4 eV per atom on average, and a compound carries its elements' errors in proportion.", "The states at the Fermi level are averaged over about 0.1 eV.", "A label such as Mg1 counts that element's sites, in the structure's order.", "The formation energy is relative to hcp Mg, fcc Pd (ferromagnetic in r²SCAN, unlike the real metal; the moments lower that metal by about 10 meV per Pd atom) and rhombohedral Sb.", "Our list of phases has no other structure of this formula, so none was compared."], "caution": "Some of these results are doubtful; see the notes after them.", "structure": {"cell": {"a": 7.843, "b": 12.603, "c": 5.608, "beta": 104.18}, "sites": [["Mg", "8f", 0.1062, 0.1667, 0.0388], ["Mg", "8f", 0.2164, 0.4306, 0.3992], ["Pd", "4e", 0, 0.0015, 0.25], ["Sb", "4e", 0, 0.6391, 0.25]], "relaxed_in": "r²SCAN", "before_relaxation": {"source": "a calculated one from the Alexandria database", "space_group": "C2/c", "cell": {"a": 8.028, "b": 12.498, "c": 5.621, "beta": 108.24}, "sites": [["Mg", "8f", 0.1052, 0.1715, 0.0525], ["Mg", "8f", 0.2169, 0.4214, 0.3718], ["Pd", "4e", 0, 0.0013, 0.25], ["Sb", "4e", 0, 0.6315, 0.25]]}}, "values": {"formation_energy_eV_per_atom": -0.393, "energy_above_hull_meV_per_atom": 95, "cohesive_energy_eV_per_atom": 2.64, "band_gap_eV": 0.0, "states_at_fermi_level_per_eV_per_atom": 0.27, "unenhanced_sommerfeld_coefficient_mJ_per_K2_per_mol_of_atoms": 0.63, "density_g_per_cm3": 4.02, "volume_Å3_per_atom": 22.4, "magnetic_order": "none", "formation_energy_with_spin_orbit_eV_per_atom": -0.392, "band_gap_with_spin_orbit_eV": 0.0, "states_at_fermi_level_with_spin_orbit_per_eV_per_atom": 0.27, "dimensions_of_bonding": 3, "is_polar": false, "nearest_neighbours_Å": {"Mg–Pd": 2.63, "Mg–Sb": 2.94}, "neighbours": {"Mg1": "2 Pd at 2.63 and 2.67 Å, 2 Sb at 2.94 and 3.05 Å and 7 Mg at 3.19 to 3.35 Å", "Mg2": "2 Pd at 2.71 and 2.72 Å (62° apart), 2 Sb at 3.03 and 3.13 Å and 7 Mg at 3.21 to 3.40 Å [1 more Sb at 3.73 Å]", "Pd": "8 Mg at 2.63 to 2.72 Å and 2 Pd at 2.80 Å", "Sb": "8 Mg at 2.94 to 3.13 Å [2 more Mg at 3.73 Å]"}, "lowest_mixture_of_other_formulas": [{"formula": "Mg5Pd2", "space_group": "P6_3/mmc", "share_of_atoms": 0.583, "formation_energy_eV_per_atom": -0.468, "structure_is_from": "the Materials Project"}, {"formula": "Mg3Sb2", "space_group": "Ia-3", "share_of_atoms": 0.417, "formation_energy_eV_per_atom": -0.517, "structure_is_from": "the Materials Project"}], "energy_above_that_mixture_meV_per_atom": 95}, "notes_on_the_results": {"notes": ["Started from a learned potential's guess instead, DFT relaxes the crystal into another form, which isn't clearly lower.", "The Mg₃Sb₂ in the mixture lies 21 meV per atom below its usual form, which is in space group P-3m1 (COD 1539534).", "No moments survive from a start with parallel spins.", "Its electrons could fill whole bands, but these overlap the next by at least 1.39 eV."]}, "run_times": {"relaxation_and_ground_state": ["The learned potential PET-MAD, first guess at the structure, which DFT may not use (12 atoms): 25 s on 4 vCPUs (AMD EPYC).", "r²SCAN single point, 4 runs (12 atoms): from 11 s (135 k-points, light settings) to 23 s (36 k-points, spin-polarised) on 4 vCPUs (AMD EPYC), summing to 67 s.", "r²SCAN single point, 4 runs (12 atoms): from 6 s to 13 s (both of those: 135 k-points, spin-polarised, light settings) on 16 vCPUs (AMD EPYC), summing to 38 s.", "r²SCAN relaxation, 3 runs (12 atoms): from 7 s (60 k-points, 4 steps) to 23 s (147 k-points, 6 steps) on 16 vCPUs (AMD EPYC), summing to 47 s.", "r²SCAN single point with band energies (12 atoms, 200 k-points, bands at 260 k-points): 14 s on 16 vCPUs (AMD EPYC).", "r²SCAN single point with density of states (12 atoms, 80 k-points, 640-point k-mesh for the density of states): 9 s on 16 vCPUs (AMD EPYC).", "r²SCAN+SOC single point with density of states (12 atoms, 80 k-points, 640-point k-mesh for the density of states): 34 s on 16 vCPUs (AMD EPYC).", "Together these used 44 vCPU-minutes."]}}